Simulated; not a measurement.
{"formula": "CaSn2S3", "space_group": "I4/mmm", "property": "Seebeck coefficient against doping and temperature", "of": {"carriers": "holes"}, "method": {"name": "Boltzmann equation at a constant relaxation time, on HSE06's bands with spin–orbit coupling, as our own script fitted them to its levels and r²SCAN's", "program": "The DFT code and BoltzTraP2 26.3.1", "known_error": "In our tests on 16 doped crystals with gaps under 1 eV in r²SCAN, it missed 66 measured coefficients by 20 μV/K in the median, and nine in ten by under 70. Our checks add no k-points between the lines that a note describes, so a value can occasionally be off by several times what they show, above all where many bands cross near an edge, as in a supercell."}, "notes": ["The undoped values hang on the gap, and the coefficient above all on the assumption that electrons and holes have the same relaxation time. At 300 K they hold only for a perfect crystal, since a real one's defects can outnumber so few carriers.", "Each mass is that of one parabolic band with as many holes and the same conductivity or Seebeck coefficient. Those are of the holes alone, and count the undoped crystal's own among them.", "While one sign of carrier conducts, the coefficient depends on how the relaxation time changes with energy, and not on its length. The second set of values has scattering in proportion to the density of states, which in doped crystals missed measurements by more, nearly always falling short, and sometimes had the wrong sign.", "Doping only moves the Fermi level in the static crystal's bands, which is crude at 10²¹ per cm³. Phonon drag and polarons are left out, and whether the crystal can be so doped or so heated isn't calculated."], "caution": "Some of these results are doubtful; see the notes after them.", "structure": {"cell": {"a": 4.086, "c": 17.423}, "sites": [["Ca", "2a", 0, 0, 0], ["Sn", "4e", 0, 0, 0.3358], ["S", "2b", 0, 0, 0.5], ["S", "4e", 0, 0, 0.1625]], "relaxed_in": "r²SCAN", "starting_structure": "a calculated one from the Alexandria database"}, "values": {"net_doping_per_cm3": [1e+18, 1e+19, 1e+20, 1e+21], "seebeck_coefficient_microvolt_per_K": {"300 K": [379, 194, 62, null], "600 K": [385, 282, 117, null], "900 K": [123, 283, 164, null]}, "seebeck_coefficient_with_scattering_by_density_of_states_microvolt_per_K": {"300 K": [319, 135, 34, null], "600 K": [367, 220, 69, null], "900 K": [183, 241, 103, null]}, "seebeck_coefficient_by_axis_microvolt_per_K": {"a": {"300 K": [380, 194, 63, null], "600 K": [386, 284, 118, null], "900 K": [126, 284, 164, null]}, "c": {"300 K": [359, 169, 26, null], "600 K": [347, 242, 79, null], "900 K": [44, 234, 141, null]}}, "conductivity_over_relaxation_time_1e18_per_ohm_m_s": {"300 K": [0.24, 2.3, 17, null], "600 K": [0.24, 1.9, 16, null], "900 K": [0.96, 1.9, 15, null]}, "conductivity_over_relaxation_time_by_axis_1e18_per_ohm_m_s": {"a": {"300 K": [0.35, 3.3, 25, null], "600 K": [0.35, 2.8, 23, null], "900 K": [1.4, 2.8, 21, null]}, "c": {"300 K": [0.029, 0.26, 1.1, null], "600 K": [0.022, 0.17, 1.0, null], "900 K": [0.081, 0.15, 0.9, null]}}, "undoped_seebeck_coefficient_microvolt_per_K": {"300 K": 234, "600 K": 109, "900 K": 74}, "undoped_seebeck_coefficient_with_scattering_by_density_of_states_microvolt_per_K": {"300 K": 605, "600 K": 258, "900 K": 153}, "undoped_seebeck_coefficient_by_axis_microvolt_per_K": {"a": {"300 K": 230, "600 K": 110, "900 K": 76}, "c": {"300 K": 337, "600 K": 82, "900 K": -7}}, "undoped_conductivity_over_relaxation_time_1e18_per_ohm_m_s": {"300 K": 0.00056, "600 K": 0.13, "900 K": 0.93}, "undoped_conductivity_over_relaxation_time_by_axis_1e18_per_ohm_m_s": {"a": {"300 K": 0.00081, "600 K": 0.18, "900 K": 1.4}, "c": {"300 K": 6.1e-05, "600 K": 0.012, "900 K": 0.079}}, "undoped_carriers_of_each_sign_per_cm3": {"300 K": 1500000000000000.0, "600 K": 4e+17, "900 K": 3.3e+18}, "fermi_level_below_the_valence_band_top_eV": {"300 K": [-0.05, 0.02, 0.15, null], "600 K": [-0.16, -0.04, 0.13, null], "900 K": [-0.19, -0.11, 0.1, null]}, "conductivity_mass_in_electron_masses": {"300 K": [0.12, 0.12, 0.17, null], "600 K": [0.14, 0.15, 0.18, null], "900 K": [0.17, 0.17, 0.19, null]}, "seebeck_mass_in_electron_masses": {"300 K": [0.41, 0.42, 0.45, null], "600 K": [0.44, 0.45, 0.47, null], "900 K": [0.47, 0.48, 0.5, null]}, "highest_power_factor_over_relaxation_time_1e10_W_per_m_K2_s": {"300 K": 9.4, "600 K": 23, "900 K": 41}, "doping_at_that_power_factor_per_cm3": {"300 K": 2e+19, "600 K": 6e+19, "900 K": 4e+20}, "seebeck_coefficient_at_that_power_factor_microvolt_per_K": {"300 K": 136, "600 K": 150, "900 K": 93}, "with_a_coefficient_of_at_least_100_microvolt_per_K": {"highest_power_factor_over_relaxation_time_1e10_W_per_m_K2_s": {"900 K": 40}, "doping_at_that_power_factor_per_cm3": {"900 K": 3e+20}, "seebeck_coefficient_at_that_power_factor_microvolt_per_K": {"900 K": 101}}, "gap_of_these_bands_eV": 0.47}, "ground_state": {"method": "r²SCAN", "program": "dft", "energy_above_hull_meV_per_atom": 75, "magnetic_order": "none"}, "notes_on_the_results": {"notes": ["The bands are r²SCAN's, corrected by a fit to HSE06's own levels at 43 k-points. Near the edges the fit misses a point that is left out of it by about 1 meV, on average.", "The bands have a gap of 0.47 eV, against a gap of 0.32 eV in r²SCAN with spin–orbit coupling.", "Within 0.3 eV of their top, the valence bands have maxima at a point near k = (0.52, 0, 0) (4 valleys). Here k is in the reciprocal axes of the conventional cell. Valleys with a barrier of under 15 meV between them count as one. Where two bands cross, the interpolation can make the crossing look like a valley.", "The sums count the calculated bands' states within 1.2 eV of the band edges, with BoltzTraP2's limit on the Fermi function's argument (fd._FD_XMAX) set to 60. For the second set, our script finds the mean squared velocity at each energy in bins of 0.005 meV, on up to eight randomly shifted k-meshes.", "BoltzTraP2 interpolated the bands from 388 k-points that symmetry leaves distinct, and misses further points near the edges by about 1 meV. The crystal's lattice planes lie up to 8.7 Å apart, so each k-point near a band edge was put on a line of 12 across the zone, at right angles to those planes. As a check, the sums were repeated with lines of half as many, and with a Fourier series that is smoother from one line to the next, each time with other random shifts. That changes the given tables of Seebeck coefficients and conductivities by 1% or less, with a coefficient's size taken as at least 86 μV/K and at most 500.", "The undoped crystal's own electrons and holes change the coefficient by 10 μV/K or more up to 10¹⁸ per cm³ at 600 K and up to 10¹⁹ at 900 K, and the second set's often at heavier doping and lower temperature too. Those values hang on the gap, and on giving electrons and holes the same relaxation time.", "A null Seebeck coefficient at one doping is where the Fermi level would lie over 0.5 eV beyond the gap, which wasn't calculated.", "The values without an axis are for grains of all orientations side by side. It can conduct under 5% as well along c as it does at best, so the coefficient there is of little use, and a few carriers of the other sign can set it.", "The highest power factor is sought among the dopings of 10¹⁷ to 10²¹ per cm³ that give the coefficient the carriers' own sign, and leave the Fermi level within 0.5 eV of the gap. At 900 K its coefficient is under 100 μV/K in size, so the carriers' own conduction of heat would leave a poor thermoelectric.", "The remaining notes are on the crystal's structure and ground state.", "In r²SCAN, a gap as narrow as this crystal's is often half the real one, or less."]}, "run_times": {"this_property": ["r²SCAN+SOC single point with band energies, 4 runs (6 atoms, 147 k-points): from 12 s (bands at 84 k-points) to 29 s (bands at 83 k-points) on 16 vCPUs (Intel Xeon), summing to 70 s.", "r²SCAN+SOC single point with band energies, 2 runs (6 atoms, 147 k-points): 19 s (bands at 16 k-points) and 21 s (bands at 12 k-points) on 4 vCPUs (Intel Xeon).", "Gaussian-process model of a hybrid's correction to the bands, 3 runs: 1 s each on 4 vCPUs (AMD EPYC), summing to 3 s.", "HSE06+SOC single point with band energies, 2 runs (6 atoms, 75 k-points, light settings): 51 s (bands at 13 k-points) and 1.8 min (bands at 18 k-points) on 16 vCPUs (Intel Xeon).", "r²SCAN+SOC single point with band energies (6 atoms, 147 k-points, bands at 108 k-points): 18 s on 16 vCPUs (Intel Xeon).", "BoltzTraP2, band interpolation and Boltzmann transport, 3 runs (6 atoms, 5 bands): from 13 s to 20 s (both of those: 388 irreducible k-points) on 4 vCPUs (AMD EPYC), summing to 51 s.", "BoltzTraP2, band interpolation and search for valleys (6 atoms, 5 bands, 286 irreducible k-points): 14 s on 4 vCPUs (AMD EPYC).", "Together these used 73 vCPU-minutes."]}}